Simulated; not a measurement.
{"formula": "Y2Ru5SnSi2", "space_group": "P4/mbm", "property": "band gap", "method": {"name": "HSE06, without phonons or spin–orbit coupling", "program": "dft", "known_error": "In our tests HSE06 closed several narrow gaps, of up to 0.3 eV, and an optical one of 0.75 eV. A zero can also be false where the real crystal has a lower symmetry."}, "values": {"band_gap_eV": 0.0, "band_gap_with_spin_orbit_eV": null}, "structure": {"cell": {"a": 10.058, "c": 3.239}, "sites": [["Y", "4g", 0.1743, 0.6743, 0], ["Ru", "2c", 0, 0.5, 0.5], ["Ru", "8j", 0.0683, 0.2131, 0.5], ["Sn", "2a", 0, 0, 0], ["Si", "4g", 0.3753, 0.8753, 0]], "relaxed_in": "r²SCAN", "starting_structure": "a calculated one from the Alexandria database"}, "ground_state": {"method": "r²SCAN", "program": "dft", "energy_above_hull_meV_per_atom": 0, "band_gap_eV": 0.0, "band_gap_with_spin_orbit_eV": 0.0, "magnetic_order": "none"}, "notes_on_the_results": {"notes": ["HSE06 with spin–orbit coupling wasn't run, since so plain a metal would have no gap with it either."]}, "run_times": {"this_property": ["HSE06 single point with band energies (20 atoms, 81 k-points, bands at 11 k-points): 67 s on 16 vCPUs (AMD EPYC)."]}}